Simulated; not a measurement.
{"formula": "K4BeBi2", "space_group": "R-3m", "property": "orbital make-up of the electronic states", "method": {"name": "r²SCAN+rVV10, with Löwdin's projections of the states", "program": "our DFT code", "known_error": "In our tests on 61 crystals, our DFT code and VASP agreed within 0.05 eV on a centre and 1 point on a share nine times in ten, but another choice of orbitals often changes a share by 10 to 60% of itself, and typically moves a centre by 0.1 eV, or by 0.3 for an early metal's d and 0.7 for a metal's p."}, "notes": ["Our DFT code projects the states on free atoms' orbitals, made orthogonal by Löwdin's method, and our own script averages over energy, so counts and shares are approximate.", "A shell's centre is the mean energy of the middle 80% of its filled states, over all its element's atoms, and its marks are the means around their 10% and 90% points. Its count includes its share of the bonds, so a formally empty shell has one too.", "Energies are from the valence-band top, and states are counted down to −17 eV. A shell may have gaps between its marks, so its centre is a mean and needn't be a level. Weight in a distant band can pull a mark far out, and the centre too.", "The shares of the highest filled and the lowest empty state are means over any states that are degenerate with them. Those within 0.3 eV can differ, since a flatter band nearby can outweigh that state.", "These states are calculated without spin–orbit coupling, which would split Bi 6p, and could mix or swap the make-up of the band edges.", "The remaining notes are on the crystal's structure and ground state.", "The ground state's two gaps alone don't show whether spin–orbit coupling has inverted the bands.", "Without spin–orbit coupling, the gap in r²SCAN+rVV10 of a compound of Pb, Bi or Po can be far wider than the real one, as it is in PbTe and Bi₂Te₃.", "With spin–orbit coupling a gap in r²SCAN+rVV10 is usually too narrow, unless the bands are inverted, so it needn't be nearer the real one than the gap without."], "caution": "Some of these results are doubtful; see the notes after them.", "structure": {"cell": {"a": 5.975, "c": 28.169}, "sites": [["K", "6c", 0, 0, 0.2087], ["K", "6c", 0, 0, 0.3718], ["Be", "3a", 0, 0, 0], ["Bi", "6c", 0, 0, 0.0829]], "relaxed_in": "r²SCAN+rVV10", "starting_structure": "a guess, made by putting other elements into another crystal's structure, and relaxing or resizing it with learned potentials"}, "values": {"filled_shells": {"K 3p": {"electrons_per_atom": 6.0, "centre_eV": -14.66, "lower_mark_eV": -14.8, "upper_mark_eV": -14.6}, "Bi 6s": {"electrons_per_atom": 1.7, "centre_eV": -9.62, "lower_mark_eV": -9.7, "upper_mark_eV": -8.2}, "Bi 6p": {"electrons_per_atom": 4.3, "centre_eV": -0.86, "lower_mark_eV": -2.4, "upper_mark_eV": -0.1}}, "shares_within_0.3_eV_of_the_valence_band_top_percent": {"Bi 6p": 94, "the rest": 6}, "shares_within_0.3_eV_of_the_conduction_band_bottom_percent": {"Bi 6s": 19, "Bi 6p": 6, "the rest": 74}, "shares_of_the_highest_filled_state_percent": {"Bi 6p": 96, "the rest": 4}, "shares_of_the_lowest_empty_state_percent": {"Bi 6s": 21, "Bi 6p": 2, "the rest": 77}}, "ground_state": {"method": "r²SCAN+rVV10", "program": "our DFT code", "energy_above_hull_meV_per_atom": 42, "magnetic_order": "none"}, "notes_on_the_results": {"notes": ["The highest energy at which K 3p holds most of the states is −14.55 eV, and the next band begins 4.75 eV above that.", "The rest of the states lies in shells that aren't named, such as most elements' outer s, or in no orbital, as between the atoms. At the conduction-band bottom it is so large that the named shells are a poor description. Most metals' empty p shells aren't projected on, so their neighbours' counts and shares take in part of that weight.", "The remaining notes are on the crystal's structure and ground state.", "Another structure of this formula, one built by analogy with a form of K₄ZnBi₂, in space group C222_1, lies 5 meV per atom below the crystal."]}, "run_times": {"this_property": ["Our DFT code, r²SCAN+rVV10 single point with density of states (7 atoms, 6×6×6 k-mesh, 11×11×11 k-mesh for the density of states): 9 s on 16 vCPUs (AMD EPYC)."]}}